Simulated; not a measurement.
{"formula": "Sn4SeBr6", "space_group": "Cm", "property": "Mössbauer parameters", "of": {"nucleus": "119Sn"}, "method": {"name": "r²SCAN+rVV10", "program": "dft", "known_error": "In our tests its isomer shifts missed 27 measured ones by 0.12 mm/s on average, and its splittings were typically a quarter off, and too large for tin(II)."}, "notes": ["The parameters are for atoms at rest. Velocities are for the γ ray of 23.87 keV. The splitting has the sign of eQVzz, for the excited level's tabulated quadrupole moment Q of −132 mb (Stone, IAEA, INDC(NDS)-0833, 2021). A site's number counts its element's sites in the structure's order.", "The isomer shift is against CaSnO₃ or SnO₂, from the density at the nucleus by a straight line that is fitted to the measured shifts of 27 sites. How well it ranks similar crystals hasn't been tested.", "Spin–orbit coupling is left out, which can move the gradients at and beside Sn. In our tests it moved some heavy elements' by next to nothing, and Bi's in Bi₂Se₃ by over half.", "The remaining notes are on the crystal's structure and ground state.", "The gap of a halide in r²SCAN+rVV10 is typically 25 to 35% too narrow, by our tests."], "caution": "The crystal's structure or ground state is in some doubt; see the notes after the results.", "values": {"sites": {"Sn1": {"isomer_shift_mm_per_s": 4.01, "quadrupole_splitting_mm_per_s": 0.65, "Vzz_1e21_V_per_m2": -7.64, "asymmetry": 0.37, "Vzz_axis": "at 27° to its shortest bond (to Br)"}, "Sn2": {"isomer_shift_mm_per_s": 3.57, "quadrupole_splitting_mm_per_s": -1.47, "Vzz_1e21_V_per_m2": 16.8, "asymmetry": 0.6, "Vzz_axis": "towards a neighbouring Br"}, "Sn3": {"isomer_shift_mm_per_s": 4.03, "quadrupole_splitting_mm_per_s": 0.56, "Vzz_1e21_V_per_m2": -6.48, "asymmetry": 0.49, "Vzz_axis": "at 30° to its shortest bond (to Br)"}, "Sn4": {"isomer_shift_mm_per_s": 3.85, "quadrupole_splitting_mm_per_s": 1.59, "Vzz_1e21_V_per_m2": -19.1, "asymmetry": 0.03, "Vzz_axis": "along c (towards a neighbouring Se)"}}, "mean_isomer_shift_mm_per_s": 3.86}, "structure": {"cell": {"a": 18.775, "b": 4.18, "c": 10.081, "beta": 121.64}, "sites": [["Sn", "2a", 0, 0, 0], ["Sn", "2a", 0.2399, 0, 0.4705], ["Sn", "2a", 0.4818, 0, 0.4848], ["Sn", "2a", 0.7391, 0, 0.9054], ["Se", "2a", 0.7293, 0, 0.6299], ["Br", "2a", 0.0494, 0, 0.3122], ["Br", "2a", 0.1036, 0, 0.7548], ["Br", "2a", 0.3711, 0, 1.0132], ["Br", "2a", 0.4239, 0, 0.6914], ["Br", "2a", 0.6221, 0, 0.0999], ["Br", "2a", 0.8589, 0, 0.3382]], "relaxed_in": "r²SCAN+rVV10", "starting_structure": "a calculated one from the Alexandria database"}, "ground_state": {"method": "r²SCAN+rVV10", "program": "dft", "energy_above_hull_meV_per_atom": 36, "magnetic_order": "none"}, "notes_on_the_results": {"notes": ["By Löwdin's projections, Sn1's valence shell holds 1.94 s and 1.47 p electrons, of which the p orbital along the axis of Vzz holds 0.54 electrons, and the two across it 0.47 each on average; Sn2's valence shell holds 1.86 s and 1.69 p electrons, of which the p orbital along the axis of Vzz holds 0.47 electrons, and the two across it 0.61 each on average; Sn4's valence shell holds 1.90 s and 1.57 p electrons, of which the p orbital along the axis of Vzz holds 0.64 electrons, and the two across it 0.47 each on average. These counts move charge from anions to cations, so they compare only between sites with like neighbours, and to about 0.03 electron. In our tests an imbalance of under 0.2 electron followed the gradient poorly. In a few test crystals an s electron was worth about +3.6 mm/s of shift, and a p electron −0.4.", "The remaining notes are on the crystal's structure and ground state.", "The crystal's relaxation moved far from the starting structure."]}, "run_times": {"this_property": ["r²SCAN+rVV10 single point with electric field gradients (11 atoms, 120 k-points): 23 s on 16 vCPUs (Intel Xeon).", "r²SCAN+rVV10 single point (11 atoms, 120 k-points): 28 s on 16 vCPUs (Intel Xeon).", "Together these used 14 vCPU-minutes."]}}